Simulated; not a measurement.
{"step": "MoO2I2* → MoO2I* + I*", "covered_by": "Zn*, 16 in the cell, or 14.3 a nm²", "face": "Mo(110)", "about": "Part of a network of reactions for the thermal atomic layer deposition of Mo on itself. The slab was cut from the crystal at rev-vdW-DF2's lattice (a = 3.149 Å), and is 6.7 Å thick, with its lowest 50% of atoms held. In rev-vdW-DF2's tests of this slab with Cl, CO and an adatom, a finer k-mesh than the energies' moved an energy of adsorption by up to 0.03 eV (1.5%), a wider cell (where the site was the same) by 0.02 eV (0.8%), and more held layers by 0.02 eV (0.9%), where the percentages are of those energies' mean size. ", "method": "Plane-wave PAW DFT in our DFT code. rev-vdW-DF2 made the structures and vibrations, from starts that learned potentials proposed, and r²SCAN+rVV10, optB88-vdW and RPBE are single points on those structures. optB88-vdW is close kin to rev-vdW-DF2, so their agreement shows little. RPBE has no dispersion, so it binds large fragments too weakly, to the slab and to each other. A star marks what is adsorbed. Energies are electronic, with no zero-point energy unless they say so. PET-MAD ran with D3 dispersion. The slab is Mo64, with its lowest 32 atoms held, in a cell of 1.12 nm² by 27.5 Å, with a dipole correction. Its k-mesh is 2×2 shifted for structures and 3×3 for energies, which are extrapolated from a Gaussian smearing of 0.2 eV. Each energy had a search for lower electronic states. rev-vdW-DF2's also tested for a magnet, and the other methods have spin only where it found one. In a bond or a structure the slab's atoms are marked (s) and the layer's (l), and z is from the slab's highest atom under the layer alone. Atoms count as bonded within 1.22 times the sum of their covalent radii plus 0.1 Å, and hollows of different stacking aren't told apart. Wavenumbers are with the slab held still, so by the reduced mass the stretch of a bond to one of its atoms is too low, by up to about half where that atom is much the lighter. The layer is held still too, so the stretch of a heavy atom's bond to one of its light atoms can be several times too low. The layer serves as the surface. Its atoms stay near their places in the lowest arrangement found in which all touch the slab, and none of the slab's moves by over about 1.8 Å. Each energy is taken against that layer alone. Whatever the equation names is added to the whole layer. Whether such a layer would form, or last at a process's temperature, isn't tested here. Each reactant and product is at its lowest found, in a cell of its own with the whole layer. But MoO2I2* was sought by landing the free molecule, so a lower form may lie behind a barrier. A path may pass through such a form, and the values still count from the given one.", "the_layer_alone_in_rev-vdW-DF2": {"copies_by_their_bonds": {"Zn to 4 Mo": 16}, "contacts_of_bonding_length_between_copies": {"Zn–Zn": 32}}, "search": "The learned potential PET-MAD began 18 scans and 40 guesses with the bonds half made, and refined the lowest. Another search began from a low pose of MoO2I2* that DFT had relaxed. DFT tried only the lowest few paths, and a lower one may exist. Moves between sites are taken to be faster than the step.", "known_errors": ["Against 15 barriers of small molecules on Ru, Rh, Ir and NiAl, derived from measurements (three are those of functionals that match molecular beams, one of them RPBE), the mean absolute error was 0.41 eV (46% of the mean size) in rev-vdW-DF2, 0.50 (55%) in r²SCAN+rVV10, 0.35 (39%) in optB88-vdW and 0.16 (18%) in RPBE. On average rev-vdW-DF2 put the 7 from the gas 0.56 eV (77%) too low, the 5 splittings on the surface 0.29 eV (31%) too low and the 3 recombinations 0.28 eV (22%) too high. In rev-vdW-DF2, 29 differences between them of over 0.2 eV (0.87 on average) were 58% off, and 86% had the right sign. So rev-vdW-DF2 missed our pass mark (0.2 eV and 25%, with differences under 50% off and 85% right in sign). RPBE met it. Trends between faces are barely tested. No measured case had a halogen, a precursor or a large ligand, or was on Mo or a silicide.", "In all 26 whole reactions that were checked against tabulated enthalpies (of metal halides, carbonyls and RuO₄), all four methods put the way from the gaseous precursor to the film too far uphill, by a mean 1.6 to 1.9 eV a molecule (47% to 57% of the mean size). Their spread doesn't show this error, and how it's shared among the steps is unknown.", "That check is of clean faces. Among spectators only two values were checked, water's binding among O on Ru and CO's barrier to burning among O on Rh (with 0.44 of a layer, against the measured 0.5), and the mean absolute error was 0.18 eV (20% of the mean size) in rev-vdW-DF2, 0.33 (37%) in r²SCAN+rVV10, 0.18 (21%) in optB88-vdW and 0.27 (30%) in RPBE. These are too few for a pass.", "A lower arrangement may exist. A fragment that is no step's reactant has seldom had such a start.", "Of 161 random states and tops on covered faces, a search twice as long from another seed found one lower by over 0.1 eV for 29 (18%), by 1.12 eV at most, and only a higher one for 25. It found one for 1 of the 2 that had none.", "In 14 random cases with no spin in the narrower cells, VASP's r²SCAN+rVV10 gave the saddles' heights over their two ends within 0.008 eV of this program's on average (1.0% of their mean size), and 0.04 eV at worst."], "outcome": "The top is a saddle that was converged on DFT's forces, with a negative curvature along its mode. DFT relaxations from its two sides gave the structures before and after it. Those could stop at 0.05 eV/Å, so either may be a shelf and no true minimum.", "top_above_the_reactants_eV": {"covered": {"rev-vdW-DF2": 0.03, "r²SCAN+rVV10": 0.03, "optB88-vdW": 0.02, "RPBE": -0.02, "range": "0.05 eV, of values near zero (0.01 eV without RPBE)"}, "clean": {"rev-vdW-DF2": 0.35, "r²SCAN+rVV10": 0.39, "optB88-vdW": 0.29, "RPBE": 0.33}}, "top_above_the_free_molecule_eV": {"covered": {"rev-vdW-DF2": -1.59, "r²SCAN+rVV10": -2.18, "optB88-vdW": -1.7, "RPBE": 0.05, "range": "2.23 eV, 162% of their mean size (0.59 eV without RPBE)", "signs": "differ, but only by RPBE's"}, "clean": {"rev-vdW-DF2": -5.93, "r²SCAN+rVV10": -6.62, "optB88-vdW": -5.85, "RPBE": -3.69}}, "rise_of_the_top_from_the_clean_face_eV": {"rev-vdW-DF2": 4.34, "r²SCAN+rVV10": 4.44, "optB88-vdW": 4.15, "RPBE": 3.74, "range": "0.70 eV, 17% of their mean size (0.29 eV without RPBE)", "signs": "agree"}, "rates": {"about": "By transition-state theory, at kT/h over the highest in free energy of the top and the two sides, with no tunnelling, diffusion or count of equivalent paths. Where two fragments meet, a constant is per site, and is to be multiplied by both coverages. The adsorbate's atoms vibrate harmonically on a rigid slab, with imaginary modes and those under 50 cm⁻¹ raised to that, which understates the entropy of what is loosely bound. They leave out the layer's own vibrations and the entropy of its arrangements. The products apart have no energy here, so no rise to them is counted.", "°C": [200, 300, 400], "forward": {"rev-vdW-DF2_zero_point_change_to_the_top_eV": 0.0, "rev-vdW-DF2_prefactor_over_the_top_at_300_°C_per_s": "2.0e+12", "log10_rate_constant_per_s": {"rev-vdW-DF2": [12.0, 12.1, 12.1], "r²SCAN+rVV10": [12.0, 12.0, 12.1], "optB88-vdW": [12.1, 12.1, 12.2], "RPBE": [12.6, 12.6, 12.5], "range": [0.6, 0.6, 0.4], "range_without_RPBE": [0.1, 0.1, 0.1]}}, "from_the_gas": {"about": "Of an ideal gas that is trapped at every collision, and then either leaves or takes this step, on 15 sites a nm².", "collisions_per_site_and_s_at_10_Pa": [4100.0, 3800.0, 3500.0], "log10_chance_per_collision": {"rev-vdW-DF2": [0.0, 0.0, 0.0], "r²SCAN+rVV10": [0.0, 0.0, 0.0], "optB88-vdW": [0.0, 0.0, 0.0], "RPBE": [-6.4, -6.1, -5.9], "range": [6.4, 6.1, 5.9], "range_without_RPBE": [0.0, 0.0, 0.0]}}}, "in_rev-vdW-DF2": {"apart": {"MoO2I2*": "Mo to 3 Zn; I to 2 Zn (×2); O to 1 Zn (×2)"}, "along_the_path": {"before": {"eV_against_the_top_on_the_structures_mesh": -0.03, "parting_Mo1–I3_Å": 3.04, "bonded": "Mo to 3 Zn; I to 2 Zn (×2); O to 1 Zn (×2)"}, "top": {"eV_against_the_top_on_the_structures_mesh": 0.0, "parting_Mo1–I3_Å": 3.5, "bonded": "Mo to 3 Zn; I to 1 Zn; I to 2 Zn; O to 1 Zn (×2)"}, "after": {"eV_against_the_top_on_the_structures_mesh": -0.13, "parting_Mo1–I3_Å": 4.51, "bonded": "Mo to 3 Zn; I to 3 Zn; O to 1 Zn (×2)"}}, "at_the_top": {"bonds_to_the_slab_Å": {"Mo1–Zn(l)": [2.57, 2.79, 2.83], "I2–Zn(l)": [2.88], "I3–Zn(l)": [2.77, 2.78], "O4–Zn(l)": [2.1], "O5–Zn(l)": [2.08]}, "own_bonds_Å": {"Mo1–I2": 2.86, "Mo1–O4": 1.77, "Mo1–O5": 1.76}, "bader_charge_e": -1.23, "bader_charges_e": {"Mo1": 1.46, "I2": -0.41, "I3": -0.38, "O4": -0.95, "O5": -0.93}, "work_function_eV": {"the_layer_alone": 4.59, "with_it": 4.85}, "wavenumbers_cm-1": "26i 33 44 57 62 72 98 140 154 158 216 266 275 766 809", "structure_Å": "Mo1 0.00 0.00 4.31; I2 1.06 -2.60 4.88; I3 3.43 0.63 4.60; O4 0.24 1.75 4.37; O5 -1.68 -0.55 4.29; Zn(l) 1.07 -0.67 2.07; Zn(l) -1.70 -0.70 2.21; Zn(l) 0.24 1.97 2.28; Zn(l) 2.06 -3.24 2.26; Zn(l) 3.03 1.98 2.21; Zn(l) 3.83 -0.73 2.21"}}, "doubts": ["Some of these results are doubtful; see the notes after them."], "notes_on_the_results": {"doubts": ["In rev-vdW-DF2 1 of 6 starts of MoO2I2* didn't stay as they were. The lowest of those became MoO2I* + I*, 0.41 eV below the given state, which may be short-lived.", "On PET-MAD 31 of 112 starts of MoO2I2* broke up, so it may split as it lands. Its state is only the lowest that stayed whole.", "On PET-MAD 109 of 112 starts of MoO2I2* on the clean face broke up, so it may split as it lands. Its state is only the lowest that stayed whole."]}, "run_times": ["a search for a fragment's layers with the learned potential PET-MAD (89 atoms): 1,170 s on 16 vCPUs (AMD EPYC).", "anneals by molecular dynamics, and relaxations with a learned potential, and not DFT (80 atoms): 114 s on one shared H100.", "relaxations with a learned potential, and not DFT (80 atoms): 1 s on one shared H100.", "rev-vdW-DF2 relaxation of a slab in our DFT code (80 atoms): 41 s on 16 vCPUs (AMD EPYC).", "rev-vdW-DF2 single point on a slab in our DFT code, with a search for lower electronic states, 4 runs (80 to 85 atoms): 30 to 492 s each on 16 vCPUs (AMD EPYC).", "a search for a fragment's poses with the learned potential PET-MAD (85 atoms): 559 s on 16 vCPUs (AMD EPYC).", "a search for a step's saddles with the learned potential PET-MAD, 2 runs (85 atoms): 471 to 973 s each on 16 vCPUs (Intel Xeon).", "rev-vdW-DF2 search for a saddle and its ends in our DFT code, with the learned potential PET-MAD choosing the steps, 2 runs (85 atoms): 2,219 to 2,727 s each on 16 vCPUs (AMD EPYC, Intel Xeon).", "r²SCAN+rVV10 single point on a slab in our DFT code, with a search for lower electronic states, 2 runs (80 to 85 atoms): 274 to 324 s each on 16 vCPUs (Intel Xeon).", "optB88-vdW single point on a slab in our DFT code, with a search for lower electronic states, 2 runs (80 to 85 atoms): 66 to 181 s each on 16 vCPUs (AMD EPYC, Intel Xeon).", "RPBE single point on a slab in our DFT code, with a search for lower electronic states, 2 runs (80 to 85 atoms): 69 to 153 s each on 16 vCPUs (AMD EPYC, Intel Xeon).", "rev-vdW-DF2 force constants of an adsorbate by finite differences in our DFT code (85 atoms): 813 s on 16 vCPUs (Intel Xeon)."]}